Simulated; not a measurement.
{"formula": "C16H26Co2O4P2", "space_group": "P-1", "property": "effective masses", "method": {"name": "r²SCAN+rVV10 without spin–orbit coupling or phonons, as the bare bands' conductivity masses, averaged over each edge's carriers at 300 K", "program": "The DFT code and BoltzTraP2 26.3.1"}, "notes": ["A carrier's mass is the harmonic mean over directions.", "The distance to the next band is the least at one k-point, among the states within 0.1 eV of the edge.", "A density-of-states mass gives the effective density of states at 300 K, and can lie under the conductivity mass where a band isn't parabolic.", "Values are capped at 50 mₑ. A heavier mass is only rough, and the interpolation's noise can make it far too light.", "Coordinates of k are in the reciprocal axes of the conventional cell.", "The remaining notes are on the crystal's structure and ground state.", "In a crystal of molecules, the gap in r²SCAN+rVV10 was typically 35 to 45% narrower than by G₀W₀ in our tests."], "values": {"electron_mass_mₑ": 3.7, "electron_masses_by_direction_mₑ": {"at 8° from [011]": 2.0, "at 10° from [01−1]": 3.9, "at 9° from the normal to the bc plane": 23}, "electron_density_of_states_mass_mₑ": 4.7, "effective_density_of_conduction_states_at_300_K_per_cm3": 2.6e+20, "conduction_bottom_at": "zone-boundary point k = (0.5, 0, 0.5)", "distance_to_the_next_conduction_band_eV": 0.08, "hole_mass_mₑ": 32, "hole_masses_by_direction_mₑ": {"at 2° from a": 16, "at 3° from the normal to the ac plane": 38, "at 3° from the normal to the ab plane": "over 50"}, "hole_density_of_states_mass_mₑ": 13, "effective_density_of_valence_states_at_300_K_per_cm3": 1.2e+21, "valence_top_at": "zone-boundary point k = (0.5, 0, 0.5)", "distance_to_the_next_valence_band_eV": 0.39}, "structure": {"cell": {"a": 6.708, "b": 8.486, "c": 8.972, "alpha": 87.51, "beta": 75.56, "gamma": 84.92}, "sites": [["Co", "2i", 0.2123, 0.1389, 0.1812], ["H", "2i", 0.0145, 0.4904, 0.3574], ["H", "2i", 0.1523, 0.8445, 0.1512], ["H", "2i", 0.1777, 0.5569, 0.1854], ["H", "2i", 0.1739, 0.9382, 0.9619], ["H", "2i", 0.189, 0.2536, 0.5552], ["H", "2i", 0.2316, 0.5948, 0.3647], ["H", "2i", 0.2974, 0.7198, 0.8031], ["H", "2i", 0.3774, 0.9003, 0.3084], ["H", "2i", 0.3763, 0.5209, 0.7487], ["H", "2i", 0.3987, 0.375, 0.5326], ["H", "2i", 0.4054, 0.5889, 0.9254], ["H", "2i", 0.4067, 0.9769, 0.7624], ["H", "2i", 0.4454, 0.1708, 0.4883], ["C", "2i", 0.0073, 0.8882, 0.6712], ["C", "2i", 0.1641, 0.2585, 0.0304], ["C", "2i", 0.1747, 0.5091, 0.3007], ["C", "2i", 0.223, 0.9325, 0.0683], ["C", "2i", 0.3419, 0.2765, 0.4848], ["C", "2i", 0.4132, 0.6219, 0.8054], ["C", "2i", 0.4246, 0.9735, 0.0696], ["C", "2i", 0.4527, 0.9816, 0.2202], ["P", "2i", 0.3295, 0.3206, 0.287], ["O", "2i", 0.1264, 0.3339, 0.9289], ["O", "2i", 0.1633, 0.8956, 0.5803]], "relaxed_in": "r²SCAN+rVV10", "starting_structure": "a measured one from the Crystallography Open Database"}, "ground_state": {"method": "r²SCAN+rVV10", "program": "dft", "energy_above_hull_meV_per_atom": 198, "magnetic_order": "none"}, "notes_on_the_results": {"notes": ["Holes, whose edge lies at the zone-boundary point k = (0.5, 0, 0.5): 16.3 mₑ at 2° from a, 37.5 at 3° from the normal to the ac plane and 200 at 3° from the normal to the ab plane, with a harmonic mean of 32.2. Their density-of-states mass, with all bands and valleys, is 13.2 mₑ. At the edge's own wavevector, the next band lies 0.57 eV lower. Among the states within 0.1 eV of the edge, that vertical distance falls to about 0.39 eV.", "The remaining notes are on the crystal's structure and ground state.", "Its volume ends 5% smaller than in the measured structure from which it began. The calculation leaves out thermal and zero-point expansion."], "on_the_method": {"known_error": "We have no test on crystals of molecules or on bands as narrow as its electrons' and holes', whose masses depend strongly on the functional, and whose real carriers often hop as small polarons."}}, "run_times": {"this_property": ["r²SCAN+rVV10 single point with band energies, 4 runs (50 atoms, 24 k-points): from 27 s (bands at 61 k-points) to 76 s (bands at 320 k-points) on 16 vCPUs, summing to 3.1 min.", "BoltzTraP2, band interpolation and Boltzmann transport (50 atoms, 5 bands, 322 irreducible k-points): 4 s on 4 vCPUs (AMD EPYC).", "Together these used 50 vCPU-minutes."]}}